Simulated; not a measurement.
{"material": "CuZn on GaN(0001)", "family": "contacts to nitride semiconductors", "design": {"semiconductor": "GaN", "face": "(0001)", "contact": "CuZn"}, "name": "CuZn on GaN(0001)", "semiconductor": "GaN", "semiconductor_face": "(0001)", "contact": "CuZn", "contact_structure": "relaxed from COD 9008814", "contact_space_group": "Pm-3m", "spin": "none, so any magnetic order is left out", "terminating_element": null, "segregated_element": null, "method": "Periodic cells of alternating semiconductor and contact, each with two interfaces and its own orientation of the contact, which takes the strain. The learned potential PET-MAD chose each cell's endings and arrangement. Our DFT code then relaxed all but the semiconductor's middle in r²SCAN (PAW, 480 eV). A barrier joins r²SCAN's Fermi level to the bulk's HSE06 band edges through the electrostatic potential in that middle, with spin–orbit coupling in the valence edge. It is the named face's, and the interface energy is the mean of that face's and the opposite one's. The interface energy is against the bulk semiconductor and the strained contact, whose strain energy is the learned potential's, at the chemical potentials given, which are in the middle of any range that is left free, and against the pure element for any added atoms. That with no reservoir has each cell at the potentials that favour it least, of those that the two crystals allow. A relaxation has settled once its forces are under 0.12 eV/Å and the next step promises under 0.03 eV, or once they are under 0.35 eV/Å and two steps have gained under 0.03 eV.", "check_against_measurements": {"summary": "This method failed its comparison with measurements on such contacts. Against published electron barriers of 13 contacts on GaN and AlN, it was 1.16 eV off (root mean square), though studies of n-type and p-type layers differ by more than that among themselves. Within one study, the difference between two contacts was 1.00 eV off, which is worse than the 0.42 eV of predicting none. AlGaN₂, BN, most compounds and interface energies are unchecked. That comparison came before the search was made to favour stoichiometric faces, and a rerun of most of its cases was still worse than predicting none. The calculated gaps of GaN and AlN are 3.15 and 5.61 eV, against a measured 3.43 (Liu et al., MRS Proceedings) and 6.02 (Physical Review B 82, 075208, 2010). So these values are this method's, and aren't known to be a real contact's.", "properties": {}}, "notes": ["on this polar face the barrier is rough, as the potential's slope in the semiconductor's middle is followed in a straight line to the face", "every interface is clean and at 0 K; the search lets the outer 3 to 4 Å of each crystal mix, which for a reactive metal can take up most or all of the contact, as that may be only 11 Å thick", "the search is short and can miss the lowest arrangement, and the barriers have no image lowering or band bending", "the k-mesh is shifted to leave out the zone's centre, so states at a band's very edge aren't sampled; a negative barrier means that the Fermi level lies in the band, and its size is rough", "VASP supplied the band edges' small steps from the k-mesh to the true extrema, and the spin–orbit shift", "in choosing the cells, any more or less N than a stoichiometric face has was priced at whichever end of the semiconductor's range of chemical potentials favours it least", "the search could add or remove outer atoms, so the element that meets the contact needn't be the one that usually ends this face"], "electron_barrier_eV": 1.2, "hole_barrier_eV": 1.95, "hse06_band_gap_eV": 3.15, "interface_energy_J_per_m2": 1.28, "interface_energy_with_no_reservoir_J_per_m2": 1.36, "values_are": "means over the cells", "cells_without_a_result": 0, "barrier_standard_error_eV": 0.16, "barrier_standard_error_is": "from these cells' scatter", "chemical_potentials_against_the_elements_eV": {"Ga": -0.65, "N": -0.65, "Cu": -0.11, "Zn": -0.11}, "cells": [{"contact_face": "(110)", "contact_strains_percent": [3.0, -5.4], "area_angstrom2": 70.4, "formula": "Cu38Ga72N72Zn42", "electron_barrier_eV": 1.21, "hole_barrier_eV": 1.94, "interface_energy_J_per_m2": 1.28, "rough_electron_barrier_at_the_opposite_face_eV": 1.63, "k_mesh": [6, 2, 1], "largest_force_eV_per_angstrom": 0.075, "relaxation_settled": true, "thickest_mixed_layer_angstrom": 0.0, "contact_atoms": 80, "contact_atoms_over_3.6_angstrom_from_the_semiconductors": 60, "structure_from_the_learned_potential": {"lattice_angstrom": [[0.0, 5.523, 0.0], [-12.754, 0.0, 0.0], [3.975, -2.543, 38.363]], "species": ["Zn", "Zn", "Zn", "Zn", "Zn", "Zn", "Cu", "Cu", "Cu", "Cu", "Cu", "Cu", "Cu", "Cu", "Zn", "Zn", "Zn", "Zn", "Zn", "Zn", "N", "N", "N", "N", "N", "N", "N", "N", "Ga", "Ga", "Ga", "Ga", "Ga", "Ga", "Ga", "Ga", "N", "N", "N", "N", "N", "N", "N", "N", "Ga", "Ga", "Ga", "Ga", "Ga", "Ga", "Ga", "Ga", "N", "N", "N", "N", "N", "N", "N", "N", "Ga", "Ga", "Ga", "Ga", "Ga", "Ga", "Ga", "Ga", "N", "N", "N", "N", "N", "N", "N", "N", "Ga", "Ga", "Ga", "Ga", "Ga", "Ga", "Ga", "Ga", "N", "N", "N", "N", "N", "N", "N", "N", "Ga", "Ga", "Ga", "Ga", "Ga", "Ga", "Ga", "Ga", "N", "N", "N", "N", "N", "N", "N", "N", "Ga", "Ga", "Ga", "Ga", "Ga", "Ga", "Ga", "Ga", "N", "N", "N", "N", "N", "N", "N", "N", "Ga", "Ga", "Ga", "Ga", "Ga", "Ga", "Ga", "Ga", "N", "N", "N", "N", "N", "N", "N", "N", "Ga", "Ga", "Ga", "Ga", "Ga", "Ga", "Ga", "Ga", "N", "N", "N", "N", "N", "N", "N", "N", "Ga", "Ga", "Ga", "Ga", "Ga", "Ga", "Ga", "Ga", "Zn", "Zn", "Zn", "Cu", "Zn", "Zn", "Zn", "Cu", "Cu", "Cu", "Cu", "Cu", "Cu", "Cu", "Cu", "Cu", "Cu", "Cu", "Zn", "Zn", "Zn", "Zn", "Zn", "Zn", "Cu", "Zn", "Cu", "Zn", "Cu", "Zn", "Cu", "Zn", "Cu", "Zn", "Cu", "Zn", "Cu", "Zn", "Cu", "Zn", "Cu", "Zn", "Cu", "Zn", "Cu", "Zn", "Cu", "Zn", "Cu", "Zn", "Cu", "Zn", "Cu", "Zn", "Cu", "Zn", "Cu", "Zn", "Cu", "Zn"], "cartesian_positions_angstrom": [[-6.672, 0.24, -14.837], [-10.83, 2.998, -14.826], [-2.286, 0.183, -14.715], [-2.469, 2.949, -14.728], [-6.594, 2.94, -14.661], [-10.911, 0.179, -14.662], [-0.259, 4.226, -14.511], [-4.482, 1.468, -14.519], [-8.713, 4.331, -14.554], [-8.78, 1.569, -14.554], [-0.201, 1.629, -14.486], [-4.549, 4.392, -14.487], [-11.404, 2.481, -12.593], [-6.151, 5.202, -12.6], [0.05, 0.119, -12.57], [-4.813, 2.876, -12.573], [-8.132, 2.9, -12.585], [-3.556, 0.108, -12.56], [-1.231, 2.86, -12.566], [-9.376, 0.133, -12.587], [-11.161, 2.747, -10.696], [-6.368, 5.505, -10.701], [-3.195, 0.012, -10.673], [-1.581, 2.773, -10.674], [-7.977, 2.76, -10.678], [-9.55, 0.0, -10.68], [0.002, 0.006, -10.654], [-4.776, 2.765, -10.655], [-11.147, 4.584, -10.083], [-6.38, 1.819, -10.085], [-3.175, 1.854, -10.054], [-1.598, 4.616, -10.056], [-9.576, 1.844, -10.05], [-7.952, 4.604, -10.049], [-12.738, 1.848, -10.016], [-4.791, 4.607, -10.017], [-11.155, 4.599, -8.116], [-6.377, 1.836, -8.117], [-3.183, 1.844, -8.101], [-1.594, 4.605, -8.102], [-9.562, 1.839, -8.097], [-7.968, 4.602, -8.096], [0.001, 1.844, -8.075], [-4.777, 4.604, -8.076], [-12.747, 5.518, -7.465], [-4.785, 2.756, -7.465], [-9.566, 5.52, -7.467], [-7.966, 2.759, -7.468], [-11.152, 2.765, -7.458], [-6.378, 0.003, -7.458], [-1.595, 2.767, -7.455], [-3.182, 0.005, -7.455], [-9.565, -0.001, -5.512], [-11.158, 2.762, -5.506], [-6.378, 0.002, -5.506], [-7.968, 2.759, -5.512], [-3.187, 0.001, -5.505], [-4.783, 2.758, -5.51], [0.003, -0.003, -5.51], [-1.595, 2.764, -5.505], [-11.156, 4.602, -4.869], [0.002, 1.84, -4.872], [-7.971, 4.6, -4.872], [-9.563, 1.84, -4.872], [-4.783, 4.601, -4.872], [-6.376, 1.841, -4.869], [-1.592, 4.604, -4.868], [-3.188, 1.842, -4.868], [-11.16, 4.602, -2.917], [0.0, 1.841, -2.917], [-7.971, 4.602, -2.917], [-9.565, 1.841, -2.917], [-4.783, 4.602, -2.917], [-6.377, 1.841, -2.917], [-1.594, 4.602, -2.917], [-3.188, 1.841, -2.917], [-9.565, 0.0, -2.277], [-11.16, 2.761, -2.277], [-6.377, 0.0, -2.277], [-7.971, 2.761, -2.277], [-3.188, 0.0, -2.277], [-4.783, 2.761, -2.277], [0.0, 0.0, -2.277], [-1.594, 2.761, -2.277], [-9.565, 0.0, -0.32], [-11.16, 2.761, -0.32], [-6.377, 0.0, -0.32], [-7.971, 2.761, -0.32], [-3.188, 0.0, -0.32], [-4.783, 2.761, -0.32], [0.0, 0.0, -0.32], [-1.594, 2.761, -0.32], [-11.16, 4.602, 0.32], [0.0, 1.841, 0.32], [-7.971, 4.602, 0.32], [-9.565, 1.841, 0.32], [-4.783, 4.602, 0.32], [-6.377, 1.841, 0.32], [-1.594, 4.602, 0.32], [-3.188, 1.841, 0.32], [-11.16, 4.602, 2.277], [0.0, 1.841, 2.277], [-7.971, 4.602, 2.277], [-9.565, 1.841, 2.277], [-4.783, 4.602, 2.277], [-6.377, 1.841, 2.277], [-1.594, 4.602, 2.277], [-3.188, 1.841, 2.277], [-9.565, 0.0, 2.917], [-11.16, 2.761, 2.917], [-6.377, 0.0, 2.917], [-7.971, 2.761, 2.917], [-3.188, 0.0, 2.917], [-4.783, 2.761, 2.917], [0.0, 0.0, 2.917], [-1.594, 2.761, 2.917], [-9.567, -0.002, 4.876], [-11.161, 2.76, 4.877], [-6.378, -0.001, 4.875], [-7.972, 2.76, 4.877], [-3.189, -0.001, 4.877], [-4.784, 2.76, 4.874], [-0.0, -0.001, 4.876], [-1.594, 2.76, 4.875], [-11.16, 4.601, 5.507], [-0.0, 1.839, 5.507], [-7.972, 4.602, 5.505], [-9.567, 1.839, 5.506], [-4.784, 4.601, 5.503], [-6.377, 1.84, 5.504], [-1.593, 4.601, 5.504], [-3.188, 1.842, 5.503], [-1.595, 4.599, 7.466], [-0.003, 1.838, 7.47], [-3.19, 1.844, 7.464], [-4.785, 4.599, 7.462], [-6.378, 1.837, 7.465], [-11.161, 4.601, 7.47], [-9.567, 1.839, 7.468], [-7.974, 4.603, 7.467], [-3.191, 0.002, 8.077], [-11.162, 2.76, 8.092], [-7.971, 2.762, 8.085], [-4.786, 2.76, 8.092], [-9.568, 5.521, 8.096], [-6.376, -0.003, 8.093], [-0.004, 5.52, 8.098], [-1.595, 2.76, 8.095], [-3.193, 0.008, 10.031], [-11.159, 2.761, 10.056], [-7.976, 2.764, 10.045], [-6.371, 5.516, 10.058], [-0.015, 5.517, 10.065], [-4.795, 2.759, 10.059], [-1.593, 2.756, 10.064], [-9.571, 5.519, 10.07], [-9.563, 1.843, 10.695], [-4.765, 4.603, 10.709], [-1.622, 4.601, 10.704], [-12.747, 1.837, 10.73], [-6.393, 1.836, 10.715], [-3.196, 1.842, 10.729], [-11.172, 4.599, 10.736], [-7.968, 4.601, 10.734], [-5.373, 3.166, 13.066], [-9.609, 0.422, 13.066], [-1.084, 3.195, 13.076], [-3.248, 4.524, 13.007], [-1.121, 0.393, 13.1], [-5.334, 0.428, 13.084], [-9.606, 3.165, 13.11], [-11.798, 1.774, 13.13], [-7.46, 1.773, 13.086], [-7.536, 4.563, 13.208], [-11.685, 4.561, 13.208], [-3.224, 1.808, 13.223], [-5.092, 4.542, 15.213], [-0.848, 1.792, 15.231], [-9.297, 1.777, 15.253], [-0.755, 4.548, 15.272], [-9.315, 4.562, 15.256], [-5.018, 1.8, 15.252], [-11.423, 3.141, 15.275], [-2.926, 3.217, 15.249], [-2.934, 0.363, 15.241], [-11.436, 0.434, 15.281], [-7.17, 0.427, 15.262], [-7.191, 3.15, 15.255], [-11.009, 4.548, 17.352], [-0.407, 0.424, 17.398], [-6.756, 4.55, 17.343], [-8.909, 0.405, 17.402], [-2.479, 4.55, 17.346], [-4.66, 0.397, 17.366], [-10.989, 1.788, 17.376], [-0.408, 3.154, 17.4], [-6.741, 1.788, 17.342], [-8.911, 3.172, 17.389], [-2.513, 1.79, 17.325], [-4.656, 3.184, 17.377], [-9.344, 4.534, 19.542], [-11.441, 0.405, 19.446], [-5.092, 4.551, 19.512], [-7.203, 0.407, 19.437], [-0.841, 4.566, 19.533], [-2.96, 0.412, 19.4], [-9.338, 1.802, 19.541], [-11.464, 3.167, 19.444], [-5.093, 1.794, 19.505], [-7.199, 3.172, 19.411], [-0.843, 1.771, 19.543], [-2.94, 3.169, 19.428], [-6.931, 4.515, 21.507], [-9.056, 0.397, 21.647], [-2.678, 4.596, 21.488], [-4.831, 0.414, 21.639], [-11.192, 4.542, 21.522], [-0.544, 0.409, 21.716], [-6.944, 1.83, 21.492], [-9.068, 3.172, 21.72], [-2.685, 1.752, 21.5], [-4.789, 3.171, 21.639], [-11.177, 1.787, 21.523], [-0.567, 3.161, 21.642]]}, "structure_relaxed_in_r2scan": {"lattice_angstrom": [[0.0, 5.523, 0.0], [-12.754, 0.0, 0.0], [4.092, -2.569, 38.302]], "species": ["Zn", "Zn", "Zn", "Zn", "Zn", "Zn", "Cu", "Cu", "Cu", "Cu", "Cu", "Cu", "Cu", "Cu", "Zn", "Zn", "Zn", "Zn", "Zn", "Zn", "N", "N", "N", "N", "N", "N", "N", "N", "Ga", "Ga", "Ga", "Ga", "Ga", "Ga", "Ga", "Ga", "N", "N", "N", "N", "N", "N", "N", "N", "Ga", "Ga", "Ga", "Ga", "Ga", "Ga", "Ga", "Ga", "N", "N", "N", "N", "N", "N", "N", "N", "Ga", "Ga", "Ga", "Ga", "Ga", "Ga", "Ga", "Ga", "N", "N", "N", "N", "N", "N", "N", "N", "Ga", "Ga", "Ga", "Ga", "Ga", "Ga", "Ga", "Ga", "N", "N", "N", "N", "N", "N", "N", "N", "Ga", "Ga", "Ga", "Ga", "Ga", "Ga", "Ga", "Ga", "N", "N", "N", "N", "N", "N", "N", "N", "Ga", "Ga", "Ga", "Ga", "Ga", "Ga", "Ga", "Ga", "N", "N", "N", "N", "N", "N", "N", "N", "Ga", "Ga", "Ga", "Ga", "Ga", "Ga", "Ga", "Ga", "N", "N", "N", "N", "N", "N", "N", "N", "Ga", "Ga", "Ga", "Ga", "Ga", "Ga", "Ga", "Ga", "N", "N", "N", "N", "N", "N", "N", "N", "Ga", "Ga", "Ga", "Ga", "Ga", "Ga", "Ga", "Ga", "Zn", "Zn", "Zn", "Cu", "Zn", "Zn", "Zn", "Cu", "Cu", "Cu", "Cu", "Cu", "Cu", "Cu", "Cu", "Cu", "Cu", "Cu", "Zn", "Zn", "Zn", "Zn", "Zn", "Zn", "Cu", "Zn", "Cu", "Zn", "Cu", "Zn", "Cu", "Zn", "Cu", "Zn", "Cu", "Zn", "Cu", "Zn", "Cu", "Zn", "Cu", "Zn", "Cu", "Zn", "Cu", "Zn", "Cu", "Zn", "Cu", "Zn", "Cu", "Zn", "Cu", "Zn", "Cu", "Zn", "Cu", "Zn", "Cu", "Zn"], "cartesian_positions_angstrom": [[-6.668, 0.283, -14.867], [-10.827, 3.052, -14.853], [-2.281, 0.22, -14.684], [-2.462, 2.969, -14.7], [-6.585, 2.985, -14.627], [-10.91, 0.207, -14.627], [-0.281, 4.252, -14.514], [-4.469, 1.493, -14.53], [-8.688, 4.37, -14.518], [-8.801, 1.61, -14.526], [-0.185, 1.66, -14.489], [-4.541, 4.423, -14.493], [-11.308, 2.402, -12.607], [-6.26, 5.111, -12.618], [0.074, 0.133, -12.578], [-4.822, 2.896, -12.583], [-8.171, 2.934, -12.566], [-3.661, 0.134, -12.55], [-1.134, 2.878, -12.551], [-9.345, 0.186, -12.567], [-11.158, 2.736, -10.698], [-6.376, 5.492, -10.708], [-3.208, 0.009, -10.685], [-1.575, 2.77, -10.683], [-7.983, 2.755, -10.667], [-9.55, -0.004, -10.667], [0.0, 0.002, -10.667], [-4.778, 2.759, -10.67], [-11.15, 4.575, -10.09], [-6.383, 1.809, -10.096], [-3.174, 1.852, -10.065], [-1.607, 4.615, -10.069], [-9.578, 1.839, -10.036], [-7.956, 4.6, -10.037], [-12.737, 1.844, -10.019], [-4.799, 4.602, -10.022], [-11.158, 4.595, -8.116], [-6.376, 1.831, -8.12], [-3.183, 1.843, -8.107], [-1.598, 4.605, -8.109], [-9.566, 1.836, -8.085], [-7.969, 4.597, -8.085], [0.0, 1.84, -8.077], [-4.782, 4.6, -8.08], [-12.75, 5.513, -7.467], [-4.786, 2.751, -7.468], [-9.569, 5.514, -7.463], [-7.965, 2.752, -7.464], [-11.156, 2.763, -7.454], [-6.379, 0.001, -7.456], [-1.597, 2.766, -7.46], [-3.185, 0.003, -7.46], [-9.567, -0.004, -5.507], [-11.159, 2.761, -5.503], [-6.377, -0.0, -5.504], [-7.968, 2.757, -5.508], [-3.187, 0.0, -5.508], [-4.783, 2.758, -5.512], [0.001, -0.004, -5.511], [-1.595, 2.762, -5.507], [-11.16, 4.602, -4.868], [-0.0, 1.839, -4.873], [-7.972, 4.6, -4.872], [-9.564, 1.839, -4.872], [-4.782, 4.6, -4.873], [-6.376, 1.84, -4.869], [-1.593, 4.603, -4.87], [-3.189, 1.841, -4.87], [-11.16, 4.602, -2.917], [0.0, 1.841, -2.917], [-7.971, 4.602, -2.917], [-9.565, 1.841, -2.917], [-4.783, 4.602, -2.917], [-6.377, 1.841, -2.917], [-1.594, 4.602, -2.917], [-3.188, 1.841, -2.917], [-9.565, 0.0, -2.277], [-11.16, 2.761, -2.277], [-6.377, 0.0, -2.277], [-7.971, 2.761, -2.277], [-3.188, 0.0, -2.277], [-4.783, 2.761, -2.277], [0.0, 0.0, -2.277], [-1.594, 2.761, -2.277], [-9.565, 0.0, -0.32], [-11.16, 2.761, -0.32], [-6.377, 0.0, -0.32], [-7.971, 2.761, -0.32], [-3.188, 0.0, -0.32], [-4.783, 2.761, -0.32], [0.0, 0.0, -0.32], [-1.594, 2.761, -0.32], [-11.16, 4.602, 0.32], [0.0, 1.841, 0.32], [-7.971, 4.602, 0.32], [-9.565, 1.841, 0.32], [-4.783, 4.602, 0.32], [-6.377, 1.841, 0.32], [-1.594, 4.602, 0.32], [-3.188, 1.841, 0.32], [-11.16, 4.602, 2.277], [0.0, 1.841, 2.277], [-7.971, 4.602, 2.277], [-9.565, 1.841, 2.277], [-4.783, 4.602, 2.277], [-6.377, 1.841, 2.277], [-1.594, 4.602, 2.277], [-3.188, 1.841, 2.277], [-9.565, 0.0, 2.917], [-11.16, 2.761, 2.917], [-6.377, 0.0, 2.917], [-7.971, 2.761, 2.917], [-3.188, 0.0, 2.917], [-4.783, 2.761, 2.917], [0.0, 0.0, 2.917], [-1.594, 2.761, 2.917], [-9.567, -0.001, 4.874], [-11.161, 2.76, 4.876], [-6.379, -0.002, 4.873], [-7.974, 2.76, 4.876], [-3.189, -0.002, 4.876], [-4.784, 2.759, 4.872], [-0.001, -0.001, 4.875], [-1.594, 2.76, 4.874], [-11.161, 4.602, 5.51], [-0.001, 1.839, 5.51], [-7.974, 4.603, 5.507], [-9.568, 1.839, 5.51], [-4.785, 4.6, 5.505], [-6.378, 1.839, 5.506], [-1.594, 4.6, 5.508], [-3.189, 1.842, 5.505], [-1.595, 4.598, 7.466], [-0.003, 1.837, 7.469], [-3.191, 1.844, 7.463], [-4.788, 4.598, 7.462], [-6.38, 1.838, 7.462], [-11.163, 4.602, 7.47], [-9.57, 1.837, 7.47], [-7.975, 4.604, 7.466], [-3.193, 0.001, 8.081], [-11.164, 2.762, 8.1], [-7.973, 2.761, 8.09], [-4.789, 2.757, 8.1], [-9.57, 5.518, 8.107], [-6.378, -0.002, 8.1], [-0.004, 5.52, 8.107], [-1.595, 2.757, 8.104], [-3.195, 0.012, 10.03], [-11.161, 2.766, 10.058], [-7.974, 2.768, 10.043], [-6.373, 5.518, 10.06], [-0.013, 5.518, 10.07], [-4.796, 2.753, 10.062], [-1.595, 2.754, 10.068], [-9.571, 5.515, 10.075], [-9.561, 1.846, 10.701], [-4.767, 4.6, 10.717], [-1.626, 4.602, 10.712], [-12.745, 1.838, 10.752], [-6.399, 1.836, 10.738], [-3.197, 1.842, 10.761], [-11.174, 4.601, 10.774], [-7.964, 4.601, 10.764], [-5.476, 3.167, 13.068], [-9.721, 0.438, 13.05], [-1.192, 3.211, 13.077], [-3.363, 4.52, 12.981], [-1.218, 0.374, 13.107], [-5.431, 0.423, 13.096], [-9.697, 3.142, 13.114], [-11.919, 1.783, 13.152], [-7.548, 1.764, 13.076], [-7.627, 4.573, 13.233], [-11.759, 4.552, 13.237], [-3.303, 1.814, 13.248], [-5.12, 4.537, 15.189], [-0.906, 1.79, 15.198], [-9.29, 1.774, 15.235], [-0.744, 4.554, 15.26], [-9.368, 4.566, 15.213], [-5.038, 1.809, 15.236], [-11.437, 3.124, 15.299], [-2.941, 3.23, 15.264], [-2.963, 0.353, 15.242], [-11.45, 0.457, 15.299], [-7.177, 0.423, 15.288], [-7.213, 3.158, 15.262], [-11.051, 4.554, 17.358], [-0.417, 0.446, 17.369], [-6.78, 4.547, 17.374], [-8.916, 0.402, 17.364], [-2.469, 4.558, 17.344], [-4.68, 0.386, 17.337], [-10.991, 1.785, 17.41], [-0.42, 3.138, 17.363], [-6.753, 1.8, 17.343], [-8.932, 3.179, 17.354], [-2.559, 1.792, 17.334], [-4.662, 3.205, 17.35], [-9.33, 4.548, 19.476], [-11.426, 0.41, 19.467], [-5.078, 4.543, 19.492], [-7.17, 0.416, 19.45], [-0.815, 4.57, 19.484], [-2.949, 0.404, 19.386], [-9.323, 1.796, 19.513], [-11.444, 3.164, 19.453], [-5.063, 1.813, 19.449], [-7.191, 3.172, 19.409], [-0.831, 1.774, 19.487], [-2.911, 3.184, 19.437], [-6.804, 4.494, 21.505], [-8.926, 0.39, 21.602], [-2.559, 4.642, 21.48], [-4.738, 0.426, 21.609], [-11.078, 4.537, 21.517], [-0.419, 0.426, 21.673], [-6.831, 1.87, 21.47], [-8.957, 3.187, 21.677], [-2.58, 1.73, 21.476], [-4.66, 3.181, 21.62], [-11.045, 1.79, 21.542], [-0.471, 3.154, 21.591]]}}, {"contact_face": "(100)", "contact_strains_percent": [-4.4, -5.4], "area_angstrom2": 61.6, "formula": "Cu32Ga63N63Zn40", "electron_barrier_eV": 1.47, "hole_barrier_eV": 1.68, "interface_energy_J_per_m2": 1.43, "rough_electron_barrier_at_the_opposite_face_eV": 1.7, "k_mesh": [6, 2, 1], "largest_force_eV_per_angstrom": 0.098, "relaxation_settled": true, "thickest_mixed_layer_angstrom": 0.0, "contact_atoms": 72, "contact_atoms_over_3.6_angstrom_from_the_semiconductors": 56, "structure_from_the_learned_potential": {"lattice_angstrom": [[0.0, 5.523, 0.0], [-11.159, -2.761, 0.0], [4.142, 4.312, 38.8]], "species": ["Zn", "Zn", "Zn", "Zn", "Zn", "Zn", "Zn", "Zn", "Cu", "Cu", "Cu", "Cu", "Cu", "Cu", "Cu", "Cu", "Zn", "Zn", "Zn", "Zn", "Zn", "Zn", "Zn", "Zn", "N", "N", "N", "N", "N", "N", "N", "Ga", "Ga", "Ga", "Ga", "Ga", "Ga", "Ga", "N", "N", "N", "N", "N", "N", "N", "Ga", "Ga", "Ga", "Ga", "Ga", "Ga", "Ga", "N", "N", "N", "N", "N", "N", "N", "Ga", "Ga", "Ga", "Ga", "Ga", "Ga", "Ga", "N", "N", "N", "N", "N", "N", "N", "Ga", "Ga", "Ga", "Ga", "Ga", "Ga", "Ga", "N", "N", "N", "N", "N", "N", "N", "Ga", "Ga", "Ga", "Ga", "Ga", "Ga", "Ga", "N", "N", "N", "N", "N", "N", "N", "Ga", "Ga", "Ga", "Ga", "Ga", "Ga", "Ga", "N", "N", "N", "N", "N", "N", "N", "Ga", "Ga", "Ga", "Ga", "Ga", "Ga", "Ga", "N", "N", "N", "N", "N", "N", "N", "Ga", "Ga", "Ga", "Ga", "Ga", "Ga", "Ga", "N", "N", "N", "N", "N", "N", "N", "Ga", "Ga", "Ga", "Ga", "Ga", "Ga", "Ga", "Zn", "Zn", "Zn", "Zn", "Zn", "Zn", "Zn", "Zn", "Cu", "Cu", "Cu", "Cu", "Cu", "Cu", "Cu", "Cu", "Zn", "Zn", "Zn", "Zn", "Zn", "Zn", "Zn", "Zn", "Cu", "Cu", "Cu", "Cu", "Cu", "Cu", "Cu", "Cu", "Zn", "Zn", "Zn", "Zn", "Zn", "Zn", "Zn", "Zn", "Cu", "Cu", "Cu", "Cu", "Cu", "Cu", "Cu", "Cu"], "cartesian_positions_angstrom": [[-8.335, 2.82, -15.926], [-2.796, 0.057, -15.925], [-11.145, -2.703, -15.955], [-2.773, 2.817, -15.874], [-8.357, 0.055, -15.876], [-5.56, 2.818, -15.87], [-5.577, 0.056, -15.871], [-11.143, 0.056, -15.882], [-9.743, 1.514, -14.282], [-1.389, 4.273, -14.281], [-9.746, -1.4, -14.273], [-1.386, 1.363, -14.274], [-6.972, -1.346, -14.24], [-4.164, 1.416, -14.243], [-4.168, 4.217, -14.243], [-6.968, 1.457, -14.243], [-11.139, 0.071, -12.76], [-11.15, -2.714, -12.625], [-8.549, 0.075, -12.648], [-2.573, 2.833, -12.644], [-8.218, 2.817, -12.604], [-2.92, 0.056, -12.605], [-5.793, 0.062, -12.599], [-5.333, 2.822, -12.596], [-9.54, 0.01, -10.785], [-1.612, 2.77, -10.778], [-11.155, 2.748, -10.666], [-4.806, 2.761, -10.673], [-6.344, 0.0, -10.678], [-7.98, 2.754, -10.655], [-3.17, -0.006, -10.656], [-11.155, -0.93, -10.089], [-9.565, 1.825, -10.052], [-1.585, 4.587, -10.05], [-7.949, -0.932, -10.048], [-3.201, 1.829, -10.046], [-6.387, 1.829, -10.026], [-4.762, -0.932, -10.026], [-11.156, -0.91, -8.134], [-9.565, 1.836, -8.101], [-1.589, 4.598, -8.099], [-7.97, -0.916, -8.101], [-3.184, 1.845, -8.099], [-6.378, 1.84, -8.08], [-4.776, -0.921, -8.08], [-11.157, -2.757, -7.473], [-9.565, 0.002, -7.462], [-1.589, 2.763, -7.462], [-7.974, 2.762, -7.458], [-3.18, 0.0, -7.457], [-6.373, -0.0, -7.45], [-4.781, 2.761, -7.45], [-9.566, -0.001, -5.512], [-6.377, -0.002, -5.503], [-7.972, 2.762, -5.508], [-3.185, 0.0, -5.507], [-4.78, 2.76, -5.503], [0.002, 0.004, -5.519], [-1.59, 2.76, -5.512], [0.002, 1.841, -4.868], [-7.971, -0.921, -4.867], [-9.566, 1.842, -4.871], [-4.78, -0.92, -4.867], [-6.376, 1.841, -4.867], [-1.59, 4.603, -4.87], [-3.185, 1.841, -4.867], [0.0, 1.841, -2.917], [-7.971, -0.92, -2.917], [-9.565, 1.841, -2.917], [-4.783, -0.92, -2.917], [-6.377, 1.841, -2.917], [-1.594, 4.602, -2.917], [-3.188, 1.841, -2.917], [-9.565, 0.0, -2.277], [-6.377, 0.0, -2.277], [-7.971, 2.761, -2.277], [-3.188, 0.0, -2.277], [-4.783, 2.761, -2.277], [0.0, 0.0, -2.277], [-1.594, 2.761, -2.277], [-9.565, 0.0, -0.32], [-6.377, 0.0, -0.32], [-7.971, 2.761, -0.32], [-3.188, 0.0, -0.32], [-4.783, 2.761, -0.32], [0.0, 0.0, -0.32], [-1.594, 2.761, -0.32], [0.0, 1.841, 0.32], [-7.971, -0.92, 0.32], [-9.565, 1.841, 0.32], [-4.783, -0.92, 0.32], [-6.377, 1.841, 0.32], [-1.594, 4.602, 0.32], [-3.188, 1.841, 0.32], [0.0, 1.841, 2.277], [-7.971, -0.92, 2.277], [-9.565, 1.841, 2.277], [-4.783, -0.92, 2.277], [-6.377, 1.841, 2.277], [-1.594, 4.602, 2.277], [-3.188, 1.841, 2.277], [-9.565, 0.0, 2.917], [-6.377, 0.0, 2.917], [-7.971, 2.761, 2.917], [-3.188, 0.0, 2.917], [-4.783, 2.761, 2.917], [0.0, 0.0, 2.917], [-1.594, 2.761, 2.917], [-9.568, -0.001, 4.873], [-6.378, -0.001, 4.874], [-7.972, 2.762, 4.874], [-3.191, 0.0, 4.874], [-4.785, 2.76, 4.874], [-0.002, -0.001, 4.874], [-1.596, 2.76, 4.873], [-0.002, 1.841, 5.505], [-7.972, -0.92, 5.505], [-9.566, 1.84, 5.504], [-4.784, -0.921, 5.505], [-6.378, 1.84, 5.505], [-1.596, 4.601, 5.504], [-3.19, 1.841, 5.506], [-1.597, 4.598, 7.462], [-6.38, 1.84, 7.465], [-9.57, 1.838, 7.462], [-4.786, -0.922, 7.465], [-7.975, -0.92, 7.465], [-3.191, 1.841, 7.466], [-0.004, 1.843, 7.465], [-0.004, 5.523, 8.089], [-7.977, 2.761, 8.091], [-3.19, -0.001, 8.092], [-6.379, -0.001, 8.097], [-1.598, 2.76, 8.098], [-9.569, -0.001, 8.097], [-4.787, 2.76, 8.097], [-0.008, -0.002, 10.04], [-7.983, 2.756, 10.046], [-3.19, -0.005, 10.046], [-6.38, -0.007, 10.058], [-4.792, 2.754, 10.06], [-1.602, 2.754, 10.065], [-9.571, -0.007, 10.063], [-0.006, 1.823, 10.733], [-3.191, 1.824, 10.727], [-7.981, -0.936, 10.724], [-6.386, 1.836, 10.722], [-4.787, -0.924, 10.722], [-1.598, 4.608, 10.721], [-9.575, 1.846, 10.719], [-1.434, 4.388, 13.207], [-9.77, 1.624, 13.202], [-4.262, 4.37, 13.191], [-6.946, 1.608, 13.191], [-7.071, 4.352, 13.162], [-4.149, 1.589, 13.164], [-1.4, 1.584, 13.142], [-9.829, 4.344, 13.138], [-0.022, 2.998, 14.836], [-2.817, 3.0, 14.842], [-8.402, 0.233, 14.842], [-5.609, 2.992, 14.858], [-5.612, 0.223, 14.859], [-2.819, 5.74, 14.873], [-8.4, 2.983, 14.87], [-0.021, 5.74, 14.882], [-9.79, -1.146, 16.478], [-1.421, 1.616, 16.464], [-4.215, 1.611, 16.468], [-9.789, 1.6, 16.48], [-1.421, 4.36, 16.473], [-7.008, 4.371, 16.478], [-4.218, 4.365, 16.479], [-7.005, 1.605, 16.474], [-5.607, 0.231, 18.086], [-8.398, 0.23, 18.096], [-0.03, 2.988, 18.085], [-2.814, 2.984, 18.08], [-5.609, 2.982, 18.087], [-8.4, 2.983, 18.09], [-0.03, 5.748, 18.074], [-2.811, 5.751, 18.072], [-4.202, 4.369, 19.687], [-7.001, 4.368, 19.693], [-9.804, -1.156, 19.693], [-1.425, 1.605, 19.694], [-4.204, 1.606, 19.7], [-7.002, 1.607, 19.712], [-9.803, 1.608, 19.707], [-1.421, 4.37, 19.694], [-5.595, 0.211, 21.302], [-8.407, 0.21, 21.303], [-0.042, 2.978, 21.314], [-2.806, 2.994, 21.309], [-5.594, 3.002, 21.3], [-8.407, 3.003, 21.303], [-0.042, 5.757, 21.316], [-2.807, 5.741, 21.312]]}, "structure_relaxed_in_r2scan": {"lattice_angstrom": [[0.0, 5.523, 0.0], [-11.159, -2.761, 0.0], [4.132, 4.313, 38.842]], "species": ["Zn", "Zn", "Zn", "Zn", "Zn", "Zn", "Zn", "Zn", "Cu", "Cu", "Cu", "Cu", "Cu", "Cu", "Cu", "Cu", "Zn", "Zn", "Zn", "Zn", "Zn", "Zn", "Zn", "Zn", "N", "N", "N", "N", "N", "N", "N", "Ga", "Ga", "Ga", "Ga", "Ga", "Ga", "Ga", "N", "N", "N", "N", "N", "N", "N", "Ga", "Ga", "Ga", "Ga", "Ga", "Ga", "Ga", "N", "N", "N", "N", "N", "N", "N", "Ga", "Ga", "Ga", "Ga", "Ga", "Ga", "Ga", "N", "N", "N", "N", "N", "N", "N", "Ga", "Ga", "Ga", "Ga", "Ga", "Ga", "Ga", "N", "N", "N", "N", "N", "N", "N", "Ga", "Ga", "Ga", "Ga", "Ga", "Ga", "Ga", "N", "N", "N", "N", "N", "N", "N", "Ga", "Ga", "Ga", "Ga", "Ga", "Ga", "Ga", "N", "N", "N", "N", "N", "N", "N", "Ga", "Ga", "Ga", "Ga", "Ga", "Ga", "Ga", "N", "N", "N", "N", "N", "N", "N", "Ga", "Ga", "Ga", "Ga", "Ga", "Ga", "Ga", "N", "N", "N", "N", "N", "N", "N", "Ga", "Ga", "Ga", "Ga", "Ga", "Ga", "Ga", "Zn", "Zn", "Zn", "Zn", "Zn", "Zn", "Zn", "Zn", "Cu", "Cu", "Cu", "Cu", "Cu", "Cu", "Cu", "Cu", "Zn", "Zn", "Zn", "Zn", "Zn", "Zn", "Zn", "Zn", "Cu", "Cu", "Cu", "Cu", "Cu", "Cu", "Cu", "Cu", "Zn", "Zn", "Zn", "Zn", "Zn", "Zn", "Zn", "Zn", "Cu", "Cu", "Cu", "Cu", "Cu", "Cu", "Cu", "Cu"], "cartesian_positions_angstrom": [[-8.32, 2.822, -15.947], [-2.804, 0.056, -15.94], [-11.144, -2.703, -15.967], [-2.774, 2.82, -15.877], [-8.344, 0.058, -15.873], [-5.551, 2.821, -15.885], [-5.572, 0.055, -15.878], [-11.139, 0.06, -15.874], [-9.724, 1.53, -14.297], [-1.398, 4.284, -14.294], [-9.732, -1.413, -14.282], [-1.392, 1.352, -14.281], [-6.967, -1.354, -14.236], [-4.16, 1.414, -14.237], [-4.171, 4.218, -14.239], [-6.953, 1.468, -14.24], [-11.133, 0.074, -12.811], [-11.151, -2.719, -12.635], [-8.563, 0.072, -12.648], [-2.551, 2.833, -12.642], [-8.218, 2.812, -12.601], [-2.92, 0.05, -12.601], [-5.804, 0.056, -12.592], [-5.322, 2.818, -12.589], [-9.535, 0.008, -10.769], [-1.635, 2.768, -10.755], [-11.162, 2.749, -10.672], [-4.826, 2.76, -10.655], [-6.34, 0.0, -10.662], [-7.992, 2.755, -10.648], [-3.172, -0.005, -10.649], [-11.164, -0.928, -10.108], [-9.575, 1.827, -10.056], [-1.59, 4.589, -10.054], [-7.95, -0.934, -10.051], [-3.217, 1.828, -10.046], [-6.401, 1.828, -10.025], [-4.764, -0.933, -10.025], [-11.161, -0.911, -8.136], [-9.571, 1.836, -8.093], [-1.592, 4.598, -8.091], [-7.972, -0.917, -8.093], [-3.192, 1.843, -8.089], [-6.385, 1.839, -8.069], [-4.778, -0.922, -8.069], [-11.16, -2.755, -7.478], [-9.57, -0.0, -7.469], [-1.592, 2.761, -7.469], [-7.98, 2.761, -7.46], [-3.183, -0.0, -7.458], [-6.377, -0.002, -7.452], [-4.786, 2.759, -7.452], [-9.568, -0.001, -5.51], [-6.378, -0.002, -5.497], [-7.975, 2.762, -5.503], [-3.186, 0.001, -5.502], [-4.783, 2.759, -5.497], [-0.0, 0.004, -5.516], [-1.592, 2.76, -5.509], [-0.0, 1.84, -4.872], [-7.974, -0.92, -4.871], [-9.569, 1.841, -4.875], [-4.781, -0.921, -4.871], [-6.38, 1.841, -4.871], [-1.591, 4.602, -4.875], [-3.187, 1.841, -4.871], [0.0, 1.841, -2.917], [-7.971, -0.92, -2.917], [-9.565, 1.841, -2.917], [-4.783, -0.92, -2.917], [-6.377, 1.841, -2.917], [-1.594, 4.602, -2.917], [-3.188, 1.841, -2.917], [-9.565, 0.0, -2.277], [-6.377, 0.0, -2.277], [-7.971, 2.761, -2.277], [-3.188, 0.0, -2.277], [-4.783, 2.761, -2.277], [0.0, 0.0, -2.277], [-1.594, 2.761, -2.277], [-9.565, 0.0, -0.32], [-6.377, 0.0, -0.32], [-7.971, 2.761, -0.32], [-3.188, 0.0, -0.32], [-4.783, 2.761, -0.32], [0.0, 0.0, -0.32], [-1.594, 2.761, -0.32], [0.0, 1.841, 0.32], [-7.971, -0.92, 0.32], [-9.565, 1.841, 0.32], [-4.783, -0.92, 0.32], [-6.377, 1.841, 0.32], [-1.594, 4.602, 0.32], [-3.188, 1.841, 0.32], [0.0, 1.841, 2.277], [-7.971, -0.92, 2.277], [-9.565, 1.841, 2.277], [-4.783, -0.92, 2.277], [-6.377, 1.841, 2.277], [-1.594, 4.602, 2.277], [-3.188, 1.841, 2.277], [-9.565, 0.0, 2.917], [-6.377, 0.0, 2.917], [-7.971, 2.761, 2.917], [-3.188, 0.0, 2.917], [-4.783, 2.761, 2.917], [0.0, 0.0, 2.917], [-1.594, 2.761, 2.917], [-9.565, -0.006, 4.87], [-6.376, -0.004, 4.87], [-7.971, 2.757, 4.87], [-3.188, -0.004, 4.87], [-4.782, 2.757, 4.87], [0.0, -0.003, 4.87], [-1.594, 2.756, 4.87], [0.0, 1.838, 5.511], [-7.971, -0.925, 5.51], [-9.565, 1.834, 5.508], [-4.782, -0.926, 5.509], [-6.377, 1.836, 5.509], [-1.594, 4.595, 5.508], [-3.188, 1.837, 5.511], [-1.593, 4.588, 7.457], [-6.377, 1.831, 7.461], [-9.565, 1.828, 7.457], [-4.78, -0.931, 7.46], [-7.969, -0.928, 7.464], [-3.188, 1.834, 7.465], [0.001, 1.834, 7.465], [0.001, 5.51, 8.096], [-7.974, 2.75, 8.1], [-3.183, -0.011, 8.098], [-6.371, -0.01, 8.104], [-1.594, 2.752, 8.111], [-9.563, -0.01, 8.109], [-4.786, 2.751, 8.106], [0.001, -0.024, 10.035], [-7.981, 2.738, 10.044], [-3.176, -0.023, 10.041], [-6.362, -0.023, 10.056], [-4.793, 2.738, 10.062], [-1.596, 2.738, 10.076], [-9.558, -0.024, 10.072], [0.003, 1.797, 10.733], [-3.196, 1.803, 10.734], [-7.959, -0.955, 10.732], [-6.389, 1.817, 10.741], [-4.767, -0.94, 10.74], [-1.586, 4.592, 10.749], [-9.571, 1.829, 10.748], [-1.441, 4.434, 13.217], [-9.77, 1.667, 13.213], [-4.268, 4.409, 13.196], [-6.948, 1.636, 13.193], [-7.072, 4.374, 13.162], [-4.153, 1.608, 13.159], [-1.401, 1.597, 13.126], [-9.831, 4.36, 13.126], [-0.027, 3.019, 14.788], [-2.815, 3.018, 14.8], [-8.406, 0.251, 14.804], [-5.61, 3.011, 14.831], [-5.617, 0.24, 14.837], [-2.82, 5.757, 14.866], [-8.403, 3.003, 14.859], [-0.026, 5.76, 14.875], [-9.791, -1.128, 16.444], [-1.422, 1.634, 16.432], [-4.218, 1.628, 16.435], [-9.795, 1.606, 16.454], [-1.424, 4.366, 16.454], [-7.007, 4.384, 16.452], [-4.217, 4.373, 16.456], [-7.01, 1.617, 16.447], [-5.61, 0.244, 18.072], [-8.396, 0.24, 18.082], [-0.029, 2.995, 18.074], [-2.822, 2.99, 18.069], [-5.615, 2.989, 18.073], [-8.403, 2.989, 18.071], [-0.031, 5.755, 18.06], [-2.822, 5.764, 18.058], [-4.208, 4.375, 19.693], [-7.004, 4.372, 19.698], [-9.802, -1.153, 19.696], [-1.429, 1.61, 19.692], [-4.212, 1.612, 19.707], [-7.008, 1.614, 19.72], [-9.804, 1.616, 19.712], [-1.425, 4.377, 19.694], [-5.599, 0.211, 21.323], [-8.413, 0.213, 21.318], [-0.05, 2.984, 21.318], [-2.81, 3.002, 21.318], [-5.6, 3.009, 21.322], [-8.41, 3.009, 21.327], [-0.047, 5.761, 21.33], [-2.808, 5.741, 21.326]]}}, {"contact_face": "(110)", "contact_strains_percent": [-3.5, -5.4], "area_angstrom2": 44.0, "formula": "Cu24Ga45N45Zn28", "electron_barrier_eV": 0.91, "hole_barrier_eV": 2.24, "interface_energy_J_per_m2": 1.13, "rough_electron_barrier_at_the_opposite_face_eV": 1.35, "k_mesh": [6, 4, 1], "largest_force_eV_per_angstrom": 0.094, "relaxation_settled": true, "thickest_mixed_layer_angstrom": 0.0, "contact_atoms": 52, "contact_atoms_over_3.6_angstrom_from_the_semiconductors": 39, "structure_from_the_learned_potential": {"lattice_angstrom": [[0.0, 5.523, 0.0], [-7.971, -2.761, 0.0], [0.758, 0.362, 38.434]], "species": ["Zn", "Zn", "Zn", "Cu", "Cu", "Cu", "Cu", "Zn", "Zn", "Zn", "Zn", "Zn", "N", "N", "N", "N", "N", "Ga", "Ga", "Ga", "Ga", "Ga", "N", "N", "N", "N", "N", "Ga", "Ga", "Ga", "Ga", "Ga", "N", "N", "N", "N", "N", "Ga", "Ga", "Ga", "Ga", "Ga", "N", "N", "N", "N", "N", "Ga", "Ga", "Ga", "Ga", "Ga", "N", "N", "N", "N", "N", "Ga", "Ga", "Ga", "Ga", "Ga", "N", "N", "N", "N", "N", "Ga", "Ga", "Ga", "Ga", "Ga", "N", "N", "N", "N", "N", "Ga", "Ga", "Ga", "Ga", "Ga", "N", "N", "N", "N", "N", "Ga", "Ga", "Ga", "Ga", "Ga", "N", "N", "N", "N", "N", "Ga", "Ga", "Ga", "Ga", "Ga", "Zn", "Zn", "Zn", "Zn", "Cu", "Cu", "Cu", "Cu", "Cu", "Cu", "Cu", "Cu", "Zn", "Zn", "Zn", "Zn", "Cu", "Zn", "Cu", "Zn", "Cu", "Zn", "Cu", "Zn", "Cu", "Zn", "Cu", "Zn", "Cu", "Zn", "Cu", "Zn", "Cu", "Zn", "Cu", "Zn", "Cu", "Zn", "Cu", "Zn"], "cartesian_positions_angstrom": [[-5.414, 0.011, -14.503], [-5.734, 2.77, -14.505], [-1.59, 0.019, -14.305], [-3.478, 1.546, -14.494], [-7.682, 1.244, -14.497], [-7.673, -1.216, -14.496], [-3.47, 4.005, -14.496], [-1.588, 2.747, -12.917], [-7.741, 2.782, -12.56], [-3.416, 0.022, -12.56], [-6.815, 0.041, -12.514], [-4.335, 2.801, -12.514], [-1.59, 2.754, -10.812], [-3.202, 0.001, -10.652], [-7.949, -2.76, -10.651], [-6.394, 0.005, -10.646], [-4.757, 2.766, -10.646], [-1.59, 4.574, -10.107], [-0.036, 1.847, -10.043], [-3.144, 1.846, -10.043], [-4.798, -0.914, -10.028], [-6.353, 1.846, -10.028], [-1.592, 4.593, -8.134], [-3.174, 1.844, -8.098], [-0.01, 1.844, -8.098], [-4.787, -0.918, -8.086], [-6.367, 1.843, -8.086], [-0.005, -0.002, -7.471], [-3.178, -0.003, -7.471], [-4.773, 2.762, -7.453], [-6.381, 0.0, -7.453], [-1.592, 2.77, -7.449], [-6.378, -0.0, -5.506], [-3.184, -0.001, -5.517], [-4.779, 2.761, -5.506], [-0.002, -0.001, -5.517], [-1.593, 2.764, -5.504], [0.001, 1.839, -4.868], [-4.779, -0.919, -4.87], [-6.377, 1.843, -4.87], [-1.593, 4.604, -4.867], [-3.186, 1.839, -4.868], [0.0, 1.841, -2.917], [-4.783, -0.92, -2.917], [-6.377, 1.841, -2.917], [-1.594, 4.602, -2.917], [-3.188, 1.841, -2.917], [-6.377, 0.0, -2.277], [-3.188, 0.0, -2.277], [-4.783, 2.761, -2.277], [0.0, 0.0, -2.277], [-1.594, 2.761, -2.277], [-6.377, 0.0, -0.32], [-3.188, 0.0, -0.32], [-4.783, 2.761, -0.32], [0.0, 0.0, -0.32], [-1.594, 2.761, -0.32], [0.0, 1.841, 0.32], [-4.783, -0.92, 0.32], [-6.377, 1.841, 0.32], [-1.594, 4.602, 0.32], [-3.188, 1.841, 0.32], [0.0, 1.841, 2.277], [-4.783, -0.92, 2.277], [-6.377, 1.841, 2.277], [-1.594, 4.602, 2.277], [-3.188, 1.841, 2.277], [-6.377, 0.0, 2.917], [-3.188, 0.0, 2.917], [-4.783, 2.761, 2.917], [0.0, 0.0, 2.917], [-1.594, 2.761, 2.917], [-6.38, -0.001, 4.875], [-3.188, -0.0, 4.875], [-4.785, 2.76, 4.879], [-0.003, -0.001, 4.877], [-1.595, 2.76, 4.877], [-0.001, 1.84, 5.504], [-4.784, -0.918, 5.499], [-6.381, 1.839, 5.505], [-1.596, 4.601, 5.504], [-3.188, 1.84, 5.505], [-4.786, -0.914, 7.461], [-0.002, 1.839, 7.467], [-1.599, 4.6, 7.468], [-3.189, 1.836, 7.47], [-6.383, 1.837, 7.47], [-4.786, 2.769, 8.069], [-0.007, 0.0, 8.091], [-6.381, -0.005, 8.096], [-1.594, 2.762, 8.09], [-3.191, -0.006, 8.097], [-4.788, 2.776, 10.022], [-7.972, 2.755, 10.059], [-1.606, 2.757, 10.055], [-3.189, -0.011, 10.073], [-6.389, -0.011, 10.071], [-6.357, 1.843, 10.667], [-3.218, 1.844, 10.66], [-1.576, 4.589, 10.75], [-0.034, 1.828, 10.744], [-4.79, -0.928, 10.772], [-6.832, 0.369, 12.915], [-2.822, 0.367, 12.91], [-2.844, 3.147, 12.973], [-6.808, 3.149, 12.973], [-4.83, 1.729, 13.221], [-0.882, 4.517, 13.333], [-0.8, 1.755, 13.322], [-4.822, -0.981, 13.341], [-6.842, 1.739, 15.047], [-2.808, 1.741, 15.044], [-2.848, 4.525, 15.087], [-6.794, -0.993, 15.086], [-4.822, 3.109, 15.485], [-0.828, 0.375, 15.546], [-4.825, 0.401, 15.513], [-0.848, 3.132, 15.549], [-4.823, -1.011, 17.7], [-2.818, 3.13, 17.27], [-0.834, 1.74, 17.801], [-6.818, 3.13, 17.251], [-4.824, 1.761, 17.716], [-2.828, 0.382, 17.258], [-0.842, 4.532, 17.799], [-6.829, 0.38, 17.277], [-6.821, -1.027, 19.433], [-4.815, 3.139, 19.818], [-2.824, 1.737, 19.437], [-0.838, 0.376, 19.997], [-6.822, 1.778, 19.437], [-4.831, 0.373, 19.812], [-2.824, 4.537, 19.435], [-0.836, 3.137, 19.928], [-0.835, 1.851, 22.166], [-6.857, 3.138, 21.772], [-4.822, 1.753, 21.891], [-2.784, 0.377, 21.773], [-0.834, 4.429, 22.164], [-6.814, 0.375, 21.641], [-4.821, -1.003, 21.894], [-2.831, 3.137, 21.645]]}, "structure_relaxed_in_r2scan": {"lattice_angstrom": [[0.0, 5.523, 0.0], [-7.971, -2.761, 0.0], [0.725, 0.348, 38.396]], "species": ["Zn", "Zn", "Zn", "Cu", "Cu", "Cu", "Cu", "Zn", "Zn", "Zn", "Zn", "Zn", "N", "N", "N", "N", "N", "Ga", "Ga", "Ga", "Ga", "Ga", "N", "N", "N", "N", "N", "Ga", "Ga", "Ga", "Ga", "Ga", "N", "N", "N", "N", "N", "Ga", "Ga", "Ga", "Ga", "Ga", "N", "N", "N", "N", "N", "Ga", "Ga", "Ga", "Ga", "Ga", "N", "N", "N", "N", "N", "Ga", "Ga", "Ga", "Ga", "Ga", "N", "N", "N", "N", "N", "Ga", "Ga", "Ga", "Ga", "Ga", "N", "N", "N", "N", "N", "Ga", "Ga", "Ga", "Ga", "Ga", "N", "N", "N", "N", "N", "Ga", "Ga", "Ga", "Ga", "Ga", "N", "N", "N", "N", "N", "Ga", "Ga", "Ga", "Ga", "Ga", "Zn", "Zn", "Zn", "Zn", "Cu", "Cu", "Cu", "Cu", "Cu", "Cu", "Cu", "Cu", "Zn", "Zn", "Zn", "Zn", "Cu", "Zn", "Cu", "Zn", "Cu", "Zn", "Cu", "Zn", "Cu", "Zn", "Cu", "Zn", "Cu", "Zn", "Cu", "Zn", "Cu", "Zn", "Cu", "Zn", "Cu", "Zn", "Cu", "Zn"], "cartesian_positions_angstrom": [[-5.405, 0.017, -14.489], [-5.744, 2.784, -14.486], [-1.592, 0.023, -14.281], [-3.481, 1.558, -14.489], [-7.669, 1.247, -14.475], [-7.679, -1.204, -14.48], [-3.467, 4.005, -14.48], [-1.586, 2.736, -12.927], [-7.75, 2.792, -12.558], [-3.41, 0.023, -12.562], [-6.827, 0.033, -12.505], [-4.317, 2.8, -12.504], [-1.596, 2.75, -10.808], [-3.209, -0.001, -10.658], [-7.953, -2.762, -10.655], [-6.4, 0.001, -10.646], [-4.762, 2.763, -10.649], [-1.596, 4.571, -10.114], [-0.042, 1.843, -10.044], [-3.15, 1.842, -10.044], [-4.802, -0.918, -10.032], [-6.36, 1.843, -10.033], [-1.595, 4.592, -8.132], [-3.178, 1.842, -8.093], [-0.012, 1.842, -8.093], [-4.79, -0.92, -8.084], [-6.371, 1.841, -8.084], [-0.008, -0.005, -7.472], [-3.182, -0.005, -7.472], [-4.777, 2.76, -7.455], [-6.384, -0.002, -7.456], [-1.595, 2.768, -7.451], [-6.379, -0.002, -5.504], [-3.186, -0.001, -5.514], [-4.781, 2.76, -5.504], [-0.003, -0.001, -5.514], [-1.595, 2.764, -5.502], [-0.001, 1.838, -4.871], [-4.781, -0.92, -4.872], [-6.379, 1.841, -4.872], [-1.594, 4.604, -4.869], [-3.188, 1.838, -4.871], [0.0, 1.841, -2.917], [-4.783, -0.92, -2.917], [-6.377, 1.841, -2.917], [-1.594, 4.602, -2.917], [-3.188, 1.841, -2.917], [-6.377, 0.0, -2.277], [-3.188, 0.0, -2.277], [-4.783, 2.761, -2.277], [0.0, 0.0, -2.277], [-1.594, 2.761, -2.277], [-6.377, 0.0, -0.32], [-3.188, 0.0, -0.32], [-4.783, 2.761, -0.32], [0.0, 0.0, -0.32], [-1.594, 2.761, -0.32], [0.0, 1.841, 0.32], [-4.783, -0.92, 0.32], [-6.377, 1.841, 0.32], [-1.594, 4.602, 0.32], [-3.188, 1.841, 0.32], [0.0, 1.841, 2.277], [-4.783, -0.92, 2.277], [-6.377, 1.841, 2.277], [-1.594, 4.602, 2.277], [-3.188, 1.841, 2.277], [-6.377, 0.0, 2.917], [-3.188, 0.0, 2.917], [-4.783, 2.761, 2.917], [0.0, 0.0, 2.917], [-1.594, 2.761, 2.917], [-6.377, -0.001, 4.873], [-3.187, -0.001, 4.873], [-4.782, 2.76, 4.877], [0.0, -0.001, 4.875], [-1.593, 2.76, 4.875], [0.001, 1.839, 5.507], [-4.782, -0.919, 5.503], [-6.378, 1.838, 5.507], [-1.594, 4.601, 5.506], [-3.186, 1.838, 5.507], [-4.781, -0.917, 7.462], [0.002, 1.838, 7.467], [-1.592, 4.6, 7.466], [-3.184, 1.835, 7.467], [-6.378, 1.834, 7.467], [-4.781, 2.765, 8.077], [0.001, -0.002, 8.1], [-6.376, -0.008, 8.105], [-1.59, 2.761, 8.097], [-3.185, -0.008, 8.103], [-4.775, 2.775, 10.028], [-7.958, 2.757, 10.061], [-1.592, 2.761, 10.058], [-3.177, -0.015, 10.071], [-6.374, -0.015, 10.074], [-6.342, 1.84, 10.684], [-3.202, 1.84, 10.672], [-1.56, 4.594, 10.778], [-0.02, 1.831, 10.77], [-4.775, -0.927, 10.801], [-6.828, 0.365, 12.93], [-2.813, 0.364, 12.924], [-2.852, 3.147, 12.98], [-6.807, 3.146, 12.989], [-4.83, 1.727, 13.188], [-0.879, 4.509, 13.307], [-0.8, 1.761, 13.291], [-4.818, -0.977, 13.323], [-6.854, 1.732, 15.055], [-2.808, 1.742, 15.043], [-2.86, 4.522, 15.101], [-6.782, -0.988, 15.099], [-4.827, 3.096, 15.452], [-0.828, 0.376, 15.509], [-4.826, 0.412, 15.484], [-0.852, 3.126, 15.53], [-4.827, -1.015, 17.639], [-2.82, 3.119, 17.276], [-0.839, 1.73, 17.775], [-6.821, 3.123, 17.252], [-4.828, 1.757, 17.696], [-2.83, 0.385, 17.259], [-0.847, 4.532, 17.758], [-6.84, 0.38, 17.29], [-6.831, -1.036, 19.433], [-4.816, 3.142, 19.78], [-2.834, 1.726, 19.453], [-0.847, 0.367, 19.968], [-6.826, 1.778, 19.444], [-4.846, 0.361, 19.782], [-2.829, 4.538, 19.417], [-0.843, 3.135, 19.888], [-0.858, 1.842, 22.144], [-6.877, 3.128, 21.76], [-4.827, 1.753, 21.867], [-2.799, 0.362, 21.756], [-0.848, 4.416, 22.16], [-6.825, 0.37, 21.634], [-4.842, -1.014, 21.876], [-2.842, 3.141, 21.627]]}}], "notes_on_the_results": {"notes": ["the search could add or remove atoms at the chemical potentials given, as if from a reservoir, and the interface energy includes what that gained; had the two crystals been their only source, with pure elements left over, the same cells would give 1.36 J/m², or less if those elements reacted in turn"]}, "run_times": ["structure search with the learned potential PET-MAD, 5 runs (111 to 224 atoms): 439 to 1,038 s each on 16 vCPUs (AMD EPYC, Intel Xeon).", "r²SCAN relaxation in our DFT code, 3 runs (142 to 224 atoms): 254 to 610 s each on 16 vCPUs (AMD EPYC, Intel Xeon).", "r²SCAN single point in our DFT code (224 atoms): 793 s on 60 vCPUs (Intel Xeon).", "r²SCAN single point in our DFT code, 2 runs (142 to 198 atoms): 336 to 537 s each on 16 vCPUs (Intel Xeon)."]}